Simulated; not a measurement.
{"formula": "TmPS", "space_group": "Pnma", "property": "Bader charges", "method": {"name": "r²SCAN, with Bader's analysis of the density", "program": "our DFT code", "known_error": "In our tests on ten compounds of lanthanides with 4f in the core, our DFT code's charge on the lanthanide was 0.03 to 0.08 e higher than VASP's, and no other element's differed by more."}, "notes": ["A Bader charge is not an oxidation state: in a salt it's usually smaller, and in an alloy it also counts how the atoms share the space.", "Our own script averages the atoms' charges, and gives any maximum of the density on a bond between two like atoms of a non-metal or metalloid to those atoms.", "The remaining notes are on the crystal's structure and ground state.", "Tm is calculated as trivalent, with its 4f electrons held in the core, so their moment and levels are left out. Its PAW file is pslibrary's, regenerated with an added f projector that was set by agreement with VASP.", "Tm's empty 4f level may really lie below the conduction band, and narrow the gap."], "caution": "The crystal's structure or ground state is in some doubt; see the notes after the results.", "structure": {"cell": {"a": 5.278, "b": 5.251, "c": 16.497}, "sites": [["Tm", "4c", 0.0119, 0.25, 0.1462], ["Tm", "4c", 0.4856, 0.25, 0.8617], ["P", "8d", 0.2095, 0.5355, 0.9974], ["S", "4c", 0.0086, 0.25, 0.3154], ["S", "4c", 0.487, 0.25, 0.6889]], "relaxed_in": "r²SCAN", "starting_structure": "a calculated one from the Materials Project"}, "values": {"mean_charges_e": {"Tm": 1.9, "P": -0.58, "S": -1.32}, "mean_basin_volumes_Å3": {"Tm": 13.8, "P": 20.0, "S": 23.3}}, "ground_state": {"method": "r²SCAN", "program": "our DFT code", "energy_above_hull_meV_per_atom": 0, "magnetic_order_without_4f_moments": "none"}, "notes_on_the_results": {"notes": ["The remaining notes are on the crystal's structure and ground state.", "In r²SCAN, a gap as narrow as this crystal's is often half the real one, or less."]}, "run_times": {"this_property": ["Our DFT code, r²SCAN single point with Bader charges (24 atoms, 100 k-points): 14 s on 16 vCPUs (AMD EPYC)."]}}